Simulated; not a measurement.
{"formula": "Y6AgAl3", "space_group": "P2_1/m", "property": "Bader charges", "method": {"name": "r²SCAN, with Bader's analysis of the density", "program": "our DFT code", "known_error": "In our tests on over 100 crystals, our DFT code's and VASP's mean charges of an element differed by 0.01 e in the median, and by about 0.3 e at most, in perchlorates, where our DFT code's match a calculation with all the electrons."}, "notes": ["Sites are numbered by element in the order of the structure's list, and are given only where an element's atoms differ by 0.05 e or more.", "A Bader charge is not an oxidation state: in a salt it's usually smaller, and in an alloy it also counts how the atoms share the space.", "Our own script averages the atoms' charges, and gives any maximum of the density on a bond between two like atoms of a non-metal or metalloid to those atoms.", "Electrons between the atoms, as in an electride, count as an atom's unless the density has a maximum there."], "caution": "The crystal's structure or ground state is in some doubt; see the notes after the results.", "structure": {"cell": {"a": 9.127, "b": 5.157, "c": 11.462, "beta": 109.37}, "sites": [["Y", "2e", 0.0354, 0.25, 0.4134], ["Y", "2e", 0.2509, 0.25, 0.999], ["Y", "2e", 0.3681, 0.25, 0.3438], ["Y", "2e", 0.389, 0.25, 0.63], ["Y", "2e", 0.6635, 0.25, 0.1915], ["Y", "2e", 0.8421, 0.25, 0.8323], ["Ag", "2e", 0.547, 0.25, 0.9001], ["Al", "2e", 0.1108, 0.25, 0.7161], ["Al", "2e", 0.7294, 0.25, 0.5307], ["Al", "2e", 0.9729, 0.25, 0.1248]], "relaxed_in": "r²SCAN", "starting_structure": "a calculated one from the Alexandria database"}, "values": {"mean_charges_e": {"Y": 1.23, "Ag": -2.01, "Al": -1.8}, "charges_of_unlike_sites_e": {"Y1": 1.28, "Y2": 1.42, "Y3": 0.97, "Y4": 1.1, "Y5": 1.36, "Y6": 1.26, "Al1": -1.64, "Al2": -2.07, "Al3": -1.68}, "mean_basin_volumes_Å3": {"Y": 19.6, "Ag": 34.8, "Al": 34.0}}, "ground_state": {"method": "r²SCAN", "program": "our DFT code", "energy_above_hull_meV_per_atom": 64, "magnetic_order": "ferromagnetic", "kind_of_order_is_decided_in_this_method": false}, "notes_on_the_results": {"notes": ["The remaining notes are on the crystal's structure and ground state.", "The magnetic order is undecided, since the lowest states are too close to rank with confidence. DFT often gives a metal weak moments that the real one lacks, so this one's may not be real."]}, "run_times": {"this_property": ["Our DFT code, r²SCAN single point with Bader charges (20 atoms, 168 k-points, spin-polarised): 51 s on 16 vCPUs (AMD EPYC)."]}}